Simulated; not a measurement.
{"guest": "C", "face": "Ni(111)", "about": "C in place of Ni, from the face inwards. That bears on whether it gathers at the face of a growing film of Ni, or is buried in it.", "method": "Plane-wave PAW DFT in VASP 6.6.1, with its usual datasets at 450 eV. rev-vdW-DF2 made the structures, from the proposals of the learned potential PET-MAD. RPBE, BEEF-vdW and r²SCAN+rVV10 are single points on those, with all lengths scaled to each one's own lattice. The face is an ideal one, in a small cell with no other defect, and energies are electronic unless they say otherwise. The slab is Ni54, 10.1 Å thick with its lowest 18 atoms held, in a cell of 0.48 nm² by 23.6 Å. Its k-mesh is 3×3 for structures and 5×5 for energies, which are extrapolated from a Gaussian smearing of 0.2 eV, and have a dipole correction. The slab is a ferromagnet in every run, and rev-vdW-DF2's nonlocal term has its form for spin. Against rev-vdW-DF2's, lengths are +1.8% in RPBE, +1.2% in BEEF-vdW, -0.6% in r²SCAN+rVV10. The guest is counted from CH4 less 2 H2, in the gas, and the atom that it replaces from ferromagnetic solid Ni.", "search": "One Ni atom was replaced in each of 3 of its planes. At each site, PET-MAD relaxed 32 starts up to 1.5 Å off the site, and DFT the lowest one or two that stayed within 2.4 Å of it and left the other atoms on theirs. Any structure in which whole planes of the film had slid was set aside, even if lower, since these values are for the unfaulted film. The guest may be lower between the atoms, on top of the face, or where a neighbour has filled the site, none of which is sought here, and nor is any barrier.", "known_errors": ["Our check against measurements, mostly quoted ones, had only lone atoms in pure metals, with no halogen and only two on a lattice site. It added the interstitials' zero-point energies. For the deepest H's energy against the enthalpy of solution in the bulk, in 14 cases (H), rev-vdW-DF2 was off by a mean 0.11 eV (24% of their mean size), and by 21% in the changes between them, which met our mark. The first figure is 42% in RPBE, 52% in BEEF-vdW and 23% in r²SCAN+rVV10. For the face's state against the deepest, beside the enthalpy of segregation, in 15 cases (C, S, Si and H), rev-vdW-DF2 was off by a mean 0.29 eV (23% of their mean size), and by 56% in the changes between them, which missed our mark. The first figure is 25% in RPBE, 25% in BEEF-vdW and 30% in r²SCAN+rVV10. Those on a lattice site were off by 0.70 eV (50%) and 0.75 eV (79%), against measurements that we had marked beforehand as weak.", "In random samples, the differences between a case's states and tops moved by a mean 0.01 eV (1% of their mean size) and at most 0.10 eV, in 174 cases, with two more k-points each way in rev-vdW-DF2. Lone atoms' formation energies then moved by a mean 0.01 eV (1% of their mean size) and at most 0.14 eV, in 171 cases. The Bader charges' grid wasn't tested.", "Our DFT code, a second code with its own datasets, differed on the energies between states and tops by a mean 0.02 eV (1% of their mean size) and at most 0.14 eV, in 122 cases, and in r²SCAN+rVV10 by a mean 0.02 eV (1% of their mean size) and at most 0.15 eV, in 122 cases. It didn't repeat the formation energies.", "On lattice sites, a larger slab moved those differences in rev-vdW-DF2 by a mean 0.11 eV (13% of their mean size) and at most 0.53 eV, in 18 cases, and the formation energies by a mean 0.09 eV (5% of their mean size) and at most 0.59 eV, in 20 cases.", "Between the atoms, a larger slab moved those differences in rev-vdW-DF2 by a mean 0.08 eV (4% of their mean size) and at most 0.37 eV, in 9 cases, and the formation energies by a mean 0.05 eV (4% of their mean size) and at most 0.20 eV, in 9 cases.", "With three times the starts, on the same potential, 1 of 119 states and 1 of 15 tops were new or over 0.05 eV lower."], "sites": [{"site_under_the_outermost_atoms_Å": 0.0, "the_guest_lies": "beside or over the vacancy, rather than in it", "formation_energy_eV": {"rev-vdW-DF2": 2.4, "RPBE": 2.77, "BEEF-vdW": 2.59, "r²SCAN+rVV10": 2.95, "range": "0.55 eV, 21% of their mean size", "signs": "agree"}, "energy_over_that_at_4.0_Å_eV": {"rev-vdW-DF2": -0.72, "RPBE": -0.64, "BEEF-vdW": -0.72, "r²SCAN+rVV10": -0.68, "range": "0.08 eV, 12% of their mean size", "signs": "agree"}, "in_rev-vdW-DF2": {"move_off_the_site_Å": 1.56, "height_over_the_clean_face's_outermost_atoms_Å": -0.78, "nearest_neighbours_Å": {"Ni": [1.81, 1.81, 1.85, 1.85, 1.94]}, "bader_charge_e": -0.62, "largest_move_of_a_film_atom_Å": 0.16, "change_of_the_cell's_moment_μB": -3.0, "it_and_its_neighbours_Å": "C 0.00 0.00 -0.78; Ni 0.10 -1.56 0.12; Ni 1.40 0.69 0.12; Ni 0.04 1.42 -1.96; Ni -1.21 -0.74 -1.96; Ni 1.31 -0.76 -1.99"}}, {"site_under_the_outermost_atoms_Å": 2.0, "the_guest_lies": "beside or over the vacancy, rather than in it", "formation_energy_eV": {"rev-vdW-DF2": 2.75, "RPBE": 3.05, "BEEF-vdW": 2.95, "r²SCAN+rVV10": 3.21, "range": "0.46 eV, 15% of their mean size", "signs": "agree"}, "energy_over_that_at_4.0_Å_eV": {"rev-vdW-DF2": -0.38, "RPBE": -0.36, "BEEF-vdW": -0.36, "r²SCAN+rVV10": -0.42, "range": "0.06 eV, 16% of their mean size", "signs": "agree"}, "in_rev-vdW-DF2": {"move_off_the_site_Å": 1.77, "height_over_the_clean_face's_outermost_atoms_Å": -0.91, "nearest_neighbours_Å": {"Ni": [1.8, 1.8, 1.83, 1.83, 1.84]}, "bader_charge_e": -0.59, "largest_move_of_a_film_atom_Å": 0.16, "change_of_the_cell's_moment_μB": -3.1, "it_and_its_neighbours_Å": "C 0.00 0.00 -0.91; Ni -1.29 0.77 0.09; Ni 1.29 0.77 0.09; Ni -1.26 -0.73 -2.03; Ni 1.26 -0.73 -2.03; Ni 0.00 -1.50 0.15"}}, {"site_under_the_outermost_atoms_Å": 4.0, "the_guest_lies": "beside or over the vacancy, rather than in it", "formation_energy_eV": {"rev-vdW-DF2": 3.13, "RPBE": 3.41, "BEEF-vdW": 3.31, "r²SCAN+rVV10": 3.63, "range": "0.50 eV, 15% of their mean size", "signs": "agree"}, "in_rev-vdW-DF2": {"move_off_the_site_Å": 1.62, "height_over_the_clean_face's_outermost_atoms_Å": -4.91, "nearest_neighbours_Å": {"Ni": [1.81, 1.81, 1.82, 1.82, 1.9]}, "bader_charge_e": -0.59, "largest_move_of_a_film_atom_Å": 0.1, "change_of_the_cell's_moment_μB": -2.9, "it_and_its_neighbours_Å": "C 0.00 0.00 -4.91; Ni -1.36 0.69 -3.93; Ni -0.08 -1.53 -3.93; Ni 1.23 -0.76 -6.02; Ni -0.05 1.44 -6.02; Ni -1.33 -0.77 -6.03"}}], "run_times": ["rev-vdW-DF2 single points on a crystal at several volumes in VASP (1 atoms): 356 s on 16 vCPUs (AMD EPYC).", "RPBE single points on a crystal at several volumes in VASP (1 atoms): 41 s on 16 vCPUs (AMD EPYC).", "BEEF-vdW single points on a crystal at several volumes in VASP (1 atoms): 380 s on 16 vCPUs (AMD EPYC).", "r²SCAN+rVV10 single points on a crystal at several volumes in VASP (1 atoms): 106 s on 16 vCPUs (AMD EPYC).", "a search with the learned potential PET-MAD, 4 runs (54 atoms): 63 to 95 s each on 16 vCPUs (AMD EPYC).", "rev-vdW-DF2 relaxation of a slab in VASP, with the learned potential PET-MAD choosing the steps, 7 runs (54 atoms): 1,086 to 3,075 s each on 16 vCPUs (AMD EPYC, Intel Xeon).", "rev-vdW-DF2 single point on a slab in VASP, with Bader's charges by critic2, 5 runs (54 atoms): 2,365 to 4,289 s each on 16 vCPUs (AMD EPYC).", "RPBE, BEEF-vdW and r²SCAN+rVV10 single points on a slab in VASP, 4 runs (54 atoms): 7,306 to 14,018 s each on 16 vCPUs (AMD EPYC).", "rev-vdW-DF2 relaxation of a molecule, and its single points in four functionals, in VASP, 2 runs (2 to 5 atoms): 132 to 153 s each on 16 vCPUs (AMD EPYC)."]}